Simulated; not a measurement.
{"formula": "La3PN5", "space_group": "I4/mcm", "property": "magnetic moments under pressure", "method": {"name": "r²SCAN, from cells of slightly less and more volume with the shape and atoms relaxed, at 0 K", "program": "dft", "known_error": "In our tests of r²SCAN on three strongly magnetic metals, the net moment's fall with pressure was within 12% of the measured one in two of them, but three times too small in YFe₂, and in 29 crystals whose d ln m/d ln V was 1 or more, another meta-GGA found no magnetic order in half, and typically differed by a factor of two in the rest."}, "notes": ["The remaining notes are on the crystal's structure and ground state.", "r²SCAN can give a metal moments that are too large, or that the real one lacks, and can choose the wrong order."], "caution": "Some of these results are doubtful; see the notes after them.", "values": {"log_moment_slope_with_log_volume": 0.83, "hydrostatic_bulk_modulus_GPa": 137}, "structure": {"cell": {"a": 6.878, "c": 10.992}, "sites": [["La", "4a", 0, 0, 0.25], ["La", "8h", 0.1819, 0.6819, 0], ["P", "4b", 0, 0.5, 0.25], ["N", "4c", 0, 0, 0], ["N", "16l", 0.1324, 0.6324, 0.3434]], "relaxed_in": "r²SCAN", "starting_structure": "a calculated one from the Open Quantum Materials Database"}, "ground_state": {"method": "r²SCAN", "program": "dft", "energy_above_hull_meV_per_atom": 0, "magnetic_order": "ferromagnetic"}, "notes_on_the_results": {"notes": ["With 2% less and more volume (steps of 0.02 in ln V), and the shape and atoms relaxed, in the same magnetic order, the pressure changes by +2.85 and −2.62 GPa, which is a bulk modulus of 137 GPa. Each 1% of volume changes a by 0.41% and c by 0.19%.", "The integral of the spin density's size, which is 0.13 μB per atom, changes by −1.74% when squeezed and by +1.59% when stretched, so d ln m/d ln V is 0.83. The net moment changes by −0.008 and +0.007 μB per formula unit.", "Its elastic constants give a hydrostatic bulk modulus of 130 GPa instead, so the modulus and any slopes are rough."]}, "run_times": {"this_property": ["r²SCAN relaxation in a fixed cell, 5 runs (18 atoms, 7×7×7 k-mesh, spin-polarised): from 18 s (1 step) to 31 s (4 steps) on 16 vCPUs (AMD EPYC), summing to 2.0 min."]}}